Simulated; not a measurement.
{"material": "amorphous Zn₅₆In₄₄ oxide", "nominal_atomic_percent": {"In": 19.82, "O": 54.95, "Zn": 25.23}, "how_its_cells_were_made": "The learned potential PET-MAD-S 1.6 cooled 6 melts of about 101 atoms (starting temperature 2900 to 3400 K) at 63 to 75 K/ps, with its pressure corrected to DFT's, to 45% of their starting temperature, and then to 300 K in a few ps. VASP, in r²SCAN+rVV10 without spin, then relaxed each glass's atoms and volume at 0 K. Springs kept the hot anions from pairing. So fast a quench leaves more disorder than a real glass has, and the composition may really crystallise or unmix.", "cell": "Number 1 of 6. One cell's values scatter about the glass's.", "atoms_in_the_cell": {"In": 20, "O": 55, "Zn": 25}, "structure": {"method": "A learned potential's quench, last relaxed in r²SCAN+rVV10 by our DFT code.", "cubic_cell_side_angstrom": 10.82, "positions_angstrom": {"In": [[5.84, 8.8, 7.76], [2.61, 4.77, 10.11], [6.63, 3.25, 5.02], [7.81, 0.31, 10.37], [10.46, 5.38, 8.83], [3.52, 8.11, 4.84], [2.7, 1.19, 4.38], [0.61, 3.99, 2.2], [10.22, 3.26, 5.43], [2.56, 9.84, 1.77], [10.31, 2.32, 10.12], [7.46, 4.39, 8.01], [8.43, 7.64, 9.88], [5.66, 6.32, 10.61], [0.9, 6.46, 6.17], [0.12, 9.17, 4.36], [3.97, 5.78, 7.34], [5.27, 2.72, 9.91], [9.38, 6.14, 3.63], [10.37, 10.68, 7.76]], "O": [[0.23, 4.49, 6.92], [7.86, 7.68, 3.1], [5.93, 1.03, 0.29], [9.64, 2.11, 3.78], [1.63, 8.45, 5.69], [6.2, 10.24, 3.17], [9.45, 10.22, 3.12], [1.53, 2.45, 5.65], [7.98, 9.27, 0.47], [5.85, 5.01, 6.6], [1.3, 6.65, 8.23], [2.97, 0.19, 0.12], [1.75, 8.48, 0.23], [5.31, 7.38, 4.02], [8.95, 1.05, 8.78], [2.51, 3.28, 3.14], [6.24, 2.61, 8.02], [9.97, 7.31, 5.36], [5.05, 5.56, 1.78], [3.84, 6.32, 9.53], [4.64, 2.27, 5.28], [9.01, 3.9, 9.53], [3.27, 3.96, 8.05], [2.73, 8.15, 2.92], [10.32, 6.87, 10.43], [6.57, 10.54, 8.67], [8.31, 3.3, 6.31], [0.76, 2.11, 1.19], [0.22, 4.82, 4.15], [9.37, 4.48, 1.92], [6.4, 4.45, 10.0], [7.56, 6.43, 0.73], [4.28, 7.75, 6.77], [3.72, 10.3, 5.45], [6.53, 7.45, 9.1], [6.61, 2.67, 2.98], [4.87, 8.25, 0.75], [10.04, 10.51, 5.78], [8.66, 6.16, 8.03], [9.53, 8.82, 8.45], [3.75, 0.79, 2.6], [0.71, 1.56, 8.54], [8.98, 1.54, 0.82], [2.81, 5.8, 5.5], [1.29, 10.71, 3.29], [1.35, 9.79, 8.36], [7.47, 5.2, 4.22], [10.6, 7.65, 2.65], [1.93, 5.38, 1.27], [3.9, 1.44, 8.75], [4.03, 9.37, 8.76], [0.85, 3.93, 9.72], [3.72, 3.32, 0.38], [7.11, 0.87, 5.58], [7.1, 8.23, 6.12]], "Zn": [[3.72, 4.31, 2.12], [7.4, 1.14, 7.48], [0.85, 7.03, 1.17], [4.4, 2.43, 7.17], [9.09, 8.72, 1.98], [4.78, 10.79, 9.8], [8.86, 7.79, 6.88], [5.4, 0.31, 5.01], [6.41, 6.43, 5.43], [5.64, 1.18, 2.29], [2.8, 9.36, 7.16], [2.22, 0.52, 9.2], [8.3, 4.73, 0.27], [1.51, 3.12, 7.68], [8.69, 0.47, 4.58], [4.19, 7.18, 2.27], [0.63, 8.21, 9.29], [6.32, 9.17, 1.56], [2.73, 1.83, 1.17], [6.84, 8.81, 4.29], [3.38, 8.18, 10.09], [2.26, 4.12, 4.86], [10.53, 0.88, 2.38], [8.4, 2.76, 2.33], [6.75, 6.09, 2.61]]}}, "density": {"method": "The volume that VASP's r²SCAN+rVV10 gave after the learned potential's quench.", "known_error": "It was 4% from the measured density (root mean square) in 45 oxide glasses and dense films.", "g_per_cm3": 6.31}, "thermal_conductivity": {"method": "Calculated by the harmonic theory of Allen and Feldman, in r²SCAN+rVV10 without spin, by our plane-wave PAW DFT code. That relaxed the cell's atoms again at its volume, to 0.003 eV/Å, and found its force constants by perturbation theory, at 500 eV and Γ. They were interpolated to 4×4×4 wavevectors, with the long-ranged forces of the Born charges. A mode's diffusivity sums its couplings to the others by the heat flux, and we gave that sum's delta function a Gaussian's standard deviation of 0.94 meV, which is four spacings of the lower half of the modes. The modes have Bose–Einstein statistics, and the structure is frozen at every temperature. Anharmonicity, the long free paths of sound waves, any electrons' heat and a film's interfaces are left out.", "known_error": "It usually reads low, and it failed its check on films. For about 55 bulk oxide glasses at room temperature, it gave a median 0.8 of the measured value, and 0.65 to 1.1 for eight in ten. About a quarter of those were measured as diffusivities, which we multiplied by our own heat capacities. For 19 oxide and nitride films the median was 0.8 too, but that range was 0.5 to 1.6, and it predicted the changes between one laboratory's films no better than assuming none. In–Zn and In–Ga–Zn oxides read 0.45 to 0.75, and no oxide of Hf or Zr could be checked. Other temperatures are nearly unchecked, and the cold values can be much lower still, as Si₃N₄'s was at 100 K.", "at_300_k_w_per_m_k": 0.801, "along_x_y_and_z_at_300_k_w_per_m_k": [0.844, 0.756, 0.801], "by_temperature_w_per_m_k": {"100 K": 0.463, "150 K": 0.602, "200 K": 0.695, "250 K": 0.758, "300 K": 0.801, "400 K": 0.851, "500 K": 0.878, "600 K": 0.893}}, "dielectric_response": {"method": "Perturbation theory in r²SCAN+rVV10 by our DFT code, on a shifted 2×2×2 mesh, with the ions' part from the harmonic modes at Γ. One soft mode can dominate that part in a cell.", "known_error": "These weren't themselves checked against measurements. In 356 oxide cells both constants were a median 2% above those of a method in VASP, whose static constant erred by about 25% against measured oxides. That one was 1.6 to 1.8 times too high for five of nine films with much La or Zr, and only 0.4 to 0.6 of the four highest measured constants, those of Nb₂O₅, SrTa₂O₆, LaLuO₃ and a bismuth borate.", "electronic_dielectric_constant": 4.51, "static_dielectric_constant": 15.3, "mean_born_charges_e": {"In": 3.21, "O": -2.12, "Zn": 2.11}}, "run_times": ["r²SCAN+rVV10 relaxation, perturbation theory with a field and Allen–Feldman sums in our DFT code (100 atoms): 714 s on 16 vCPUs (AMD EPYC)."]}